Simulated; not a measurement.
{"formula": "Ba2ZrTiO6", "space_group": "Fm-3m", "property": "core-level binding energy in X-ray photoemission", "of": {"line": "Ti 2p3/2"}, "method": {"name": "HSE06 without the valence electrons' spin–orbit coupling, with a core electron taken out of one atom in a supercell of 80 atoms, and the valence electrons relaxed (ΔSCF)", "program": "dft", "known_error": "In our tests without moments, this calculation in HSE06 missed 25 measured lines of B to Ti by 0.45 eV on average, mostly on the low side."}, "notes": ["The hole leaves the supercell charged. The DFT code adds 0.39 eV for its periodic images, with the electrons' permittivity of 5.1 that it gives in r²SCAN.", "Counted from the valence band's top, an energy tells as much of that top as of the atom's charge, and a spectrum that is counted from the Fermi level would lie higher.", "The energies are the calculation's own, with no measured line to set their scale. In the supercell, the DFT code's search for a lower state of the electrons was off. Satellites, vibrations and surfaces are left out.", "The remaining notes are on the crystal's structure and ground state.", "The gap in r²SCAN is typically 20 to 30% too narrow, by our tests."], "values": {"binding_energy_from_the_valence_band_top_eV": 455.55, "counted_from": "the valence band's top"}, "structure": {"cell": {"a": 8.191}, "sites": [["Ba", "8c", 0.25, 0.25, 0.25], ["Zr", "4a", 0, 0, 0], ["Ti", "4b", 0.5, 0.5, 0.5], ["O", "24e", 0.2573, 0, 0]], "relaxed_in": "r²SCAN", "starting_structure": "a calculated one from the Open Quantum Materials Database"}, "ground_state": {"method": "r²SCAN", "program": "dft", "energy_above_hull_meV_per_atom": 1, "magnetic_order": "none"}, "notes_on_the_results": {"notes": ["The same calculation in plain r²SCAN gives 458.30 eV. Part of that difference is the core's own, and alike in all of the element's crystals."]}, "run_times": {"this_property": ["HSE06 single point (10 atoms, 32 k-points): 8 s on 16 vCPUs (AMD EPYC).", "r²SCAN DFPT permittivity and Born charges with their ground state (10 atoms, 5×5×5 k-mesh, further k-points of its own for the field's response): 14 s on 4 vCPUs (AMD EPYC).", "pydefect, image-charge correction: 2 s on 4 vCPUs (Intel Xeon).", "HSE06 ΔSCF core-level binding energy from a ground state and a spin-polarised core-hole run (80 atoms, 4 k-points): 19 min on 16 vCPUs (AMD EPYC).", "r²SCAN single point (10 atoms, 32 k-points): 5 s on 4 vCPUs (AMD EPYC).", "r²SCAN ΔSCF core-level binding energy from a ground state and a spin-polarised core-hole run (80 atoms, 4 k-points): 46 s on 16 vCPUs (AMD EPYC).", "Together these used 5.4 vCPU-hours."]}}